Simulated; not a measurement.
{"formula": "Mo2Zn9Al3", "space_group": "P-3m1", "property": "relaxed structure and formation energy", "method": {"name": "r²SCAN", "program": "dft", "known_error": "On alloys and other crystals with few anions or none in our tests, it missed measured formation enthalpies by 0.05 eV per atom and volumes by 1.5% on average. Its competing phases and elements may have used any of our builds. Put on one zero, their energies agreed within 0.13 meV per atom in nine of ten, but about one magnetic run in fifty ended in another state."}, "notes": ["A learned potential took the relaxation's first steps, and DFT finished it. No distortion of lower symmetry was looked for, except any that an order of spins or orbitals brings, so the crystal may be unstable against one.", "The hull is built from a list of measured and predicted phases of these elements, in the same method. Most of those were relaxed by a learned potential and then loosely by DFT, which in a few left the potential's cell as it was.", "In our tests the cohesive energies of 22 transition metals missed by 0.4 eV per atom on average, and a compound carries its elements' errors in proportion.", "The states at the Fermi level are averaged over about 0.1 eV.", "A label such as Zn1 counts that element's sites, in the structure's order.", "The formation energy is relative to bcc Mo, hcp Zn and fcc Al.", "Our list of phases has no other structure of this formula, so none was compared."], "structure": {"cell": {"a": 5.428, "c": 8.695}, "sites": [["Mo", "2d", "1/3", "2/3", 0.2591], ["Zn", "3e", 0.5, 0, 0], ["Zn", "6i", 0.1606, 0.8394, 0.7569], ["Al", "3f", 0.5, 0, 0.5]], "relaxed_in": "r²SCAN", "before_relaxation": {"source": "a calculated one, made by putting other elements into a structure from the Materials Project or the Crystallography Open Database and relaxing it with the learned potential PET-OMat", "space_group": "P-3m1", "cell": {"a": 5.491, "c": 8.768}, "sites": [["Mo", "2d", "1/3", "2/3", 0.2622], ["Zn", "3e", 0.5, 0, 0], ["Zn", "6i", 0.16, 0.84, 0.7554], ["Al", "3f", 0.5, 0, 0.5]]}}, "values": {"formation_energy_eV_per_atom": -0.118, "energy_above_hull_meV_per_atom": 31, "cohesive_energy_eV_per_atom": 2.64, "band_gap_eV": 0.0, "states_at_fermi_level_per_eV_per_atom": 0.26, "unenhanced_sommerfeld_coefficient_mJ_per_K2_per_mol_of_atoms": 0.61, "density_g_per_cm3": 6.45, "volume_Å3_per_atom": 15.85, "magnetic_order": "none", "dimensions_of_bonding": 3, "is_polar": false, "nearest_neighbours_Å": {"Mo–Al": 2.62, "Zn–Zn": 2.62}, "neighbours": {"Mo": "3 Al at 2.62 Å and 9 Zn (6 at 2.72 and 3 at 2.74 Å) [anticuboctahedron]", "Zn1": "8 Zn (4 at 2.65 and 4 at 2.71 Å) and 2 Mo at 2.74 Å", "Zn2": "6 Zn (2 at 2.62, 2 at 2.65 and 2 at 2.81 Å), 2 Mo at 2.72 Å and 2 Al at 2.75 Å", "Al": "2 Mo at 2.62 Å, 4 Al at 2.71 Å and 4 Zn at 2.75 Å"}, "lowest_mixture_of_other_formulas": [{"formula": "MoZnAl2", "space_group": "I4/mmm", "share_of_atoms": 0.381, "formation_energy_eV_per_atom": -0.302, "structure_is_from": "Alexandria"}, {"formula": "Mo2Zn11Al", "space_group": "Amm2", "share_of_atoms": 0.333, "formation_energy_eV_per_atom": -0.101, "structure_is_from": "our own calculations"}, {"formula": "Zn", "share_of_atoms": 0.286}], "energy_above_that_mixture_meV_per_atom": 31}, "notes_on_the_results": {"notes": ["The relaxed crystal is itself among the listed phases, one built by analogy with a form of Mo₂Zn₉Ga₃.", "No lower state came from starting with parallel or opposed spins."]}, "run_times": {"relaxation_and_ground_state": ["r²SCAN single point, 8 runs (14 atoms): from 9 s (196 k-points, light settings) to 23 s (196 k-points, spin-polarised, light settings) on 4 vCPUs, summing to 2.2 min.", "r²SCAN single point, 4 runs (28 atoms, spin-polarised, light settings): from 11 s (98 k-points) to 19 s (96 k-points) on 16 vCPUs (AMD EPYC), summing to 57 s.", "r²SCAN relaxation (14 atoms, 240 k-points, 6 steps): 12 s on 16 vCPUs (AMD EPYC).", "r²SCAN single point with band energies (14 atoms, 243 k-points, bands at 139 k-points): 12 s on 16 vCPUs (AMD EPYC).", "Together these used 31 vCPU-minutes."]}}